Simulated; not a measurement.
{"formula": "Mg6InBi5", "space_group": "P-1", "property": "orbital make-up of the electronic states", "method": {"name": "r²SCAN+rVV10, with Löwdin's projections of the states", "program": "our DFT code", "known_error": "In our tests on 61 crystals, our DFT code and VASP agreed within 0.05 eV on a centre and 1 point on a share nine times in ten, but another choice of orbitals often changes a share by 10 to 60% of itself, and typically moves a centre by 0.1 eV, or by 0.3 for an early metal's d and 0.7 for a metal's p."}, "notes": ["Our DFT code projects the states on free atoms' orbitals, made orthogonal by Löwdin's method, and our own script averages over energy, so counts and shares are approximate.", "A shell's centre is the mean energy of the middle 80% of its filled states, over all its element's atoms, and its marks are the means around their 10% and 90% points. Its count includes its share of the bonds, so a formally empty shell has one too.", "Energies are from the Fermi level, and states are counted down to −17 eV. A shell may have gaps between its marks, so its centre is a mean and needn't be a level. Weight in a distant band can pull a mark far out, and the centre too.", "Densities of states are of both spins, and are converged to about 5%, except beside narrow peaks and in dips. Those at the Fermi level are averaged over about 0.1 eV, so beside a steep edge they take in its tail.", "The rest of the states lies in shells that aren't named, such as most elements' outer s, or in no orbital, as between the atoms. Most metals' empty p shells aren't projected on, so their neighbours' counts and shares take in part of that weight.", "These states are calculated without spin–orbit coupling, which would split Bi 6p and In 5p."], "structure": {"cell": {"a": 6.677, "b": 6.772, "c": 7.819, "alpha": 87.36, "beta": 70.96, "gamma": 76.57}, "sites": [["Mg", "2i", 0.0794, 0.3227, 0.7271], ["Mg", "2i", 0.3112, 0.9507, 0.2114], ["Mg", "2i", 0.4758, 0.4145, 0.3126], ["In", "1a", 0, 0, 0], ["Bi", "1f", 0.5, 0, 0.5], ["Bi", "2i", 0.1326, 0.7275, 0.5647], ["Bi", "2i", 0.3083, 0.358, 0.0167]], "relaxed_in": "r²SCAN+rVV10", "starting_structure": "a calculated one from the Alexandria database"}, "values": {"filled_shells": {"In 5s": {"electrons_per_atom": 1.7, "centre_eV": -5.01, "lower_mark_eV": -6.2, "upper_mark_eV": -1.7}, "In 5p": {"electrons_per_atom": 2.3, "centre_eV": -2.16, "lower_mark_eV": null, "upper_mark_eV": -0.3}, "Bi 6s": {"electrons_per_atom": 1.9, "centre_eV": -10.87, "lower_mark_eV": -11.8, "upper_mark_eV": -7.1}, "Bi 6p": {"electrons_per_atom": 4.2, "centre_eV": -2.42, "lower_mark_eV": -4.7, "upper_mark_eV": -0.6}}, "states_at_the_fermi_level_per_eV_per_atom": 0.31, "mean_states_per_eV_per_atom_in_ranges_from_the_fermi_level": {"−1.5 to 0 eV": 0.51, "−0.3 to 0 eV": 0.39, "0 to 0.3 eV": 0.27, "0 to 1.5 eV": 0.27}, "shares_at_the_fermi_level_percent": {"Bi 6p": 62, "In 5p": 21, "Bi 6s": 2, "In 5s": 1, "the rest": 13}, "states_at_the_fermi_level_per_eV_per_atom_of_its_element": {"In 5s": 0.048, "In 5p": 0.78, "Bi 6s": 0.014, "Bi 6p": 0.46}}, "ground_state": {"method": "r²SCAN+rVV10", "program": "our DFT code", "energy_above_hull_meV_per_atom": 122, "magnetic_order": "none"}, "notes_on_the_results": {"notes": ["Part of In 5p lies far down, among the s bands, which pull its lower mark down to −6.7 eV, so that isn't given as a value.", "Within 1.5 eV of the Fermi level the density of states, per eV and atom and averaged over about 0.1 eV, is highest (0.57) at −1.40 eV. Within 1.5 eV of the Fermi level it is lowest (0.14) at +0.70 eV."]}, "run_times": {"this_property": ["Our DFT code, r²SCAN+rVV10 single point with density of states (12 atoms, 180 k-points, 990-point k-mesh for the density of states): 3.0 min on 16 vCPUs (Intel Xeon)."]}}